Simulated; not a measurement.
{"step": "Si2H6* → 2 SiH3*", "covered_by": "Br*, 4 in the cell, or 3.6 a nm²", "face": "Mo(110)", "about": "Part of a network of reactions for the thermal atomic layer deposition of Mo on itself. The slab was cut from the crystal at rev-vdW-DF2's lattice (a = 3.149 Å), and is 6.7 Å thick, with its lowest 50% of atoms held. In rev-vdW-DF2's tests of this slab with Cl, CO and an adatom, a finer k-mesh than the energies' moved an energy of adsorption by up to 0.03 eV (1.5%), a wider cell (where the site was the same) by 0.02 eV (0.8%), and more held layers by 0.02 eV (0.9%), where the percentages are of those energies' mean size. ", "method": "Plane-wave PAW DFT in our DFT code. rev-vdW-DF2 made the structures and vibrations, from starts that learned potentials proposed, and r²SCAN+rVV10, optB88-vdW and RPBE are single points on those structures. optB88-vdW is close kin to rev-vdW-DF2, so their agreement shows little. RPBE has no dispersion, so it binds large fragments too weakly, to the slab and to each other. A star marks what is adsorbed. Energies are electronic, with no zero-point energy unless they say so. PET-MAD ran with D3 dispersion. The slab is Mo64, with its lowest 32 atoms held, in a cell of 1.12 nm² by 25 Å, with a dipole correction. Its k-mesh is 2×2 shifted for structures and 3×3 for energies, which are extrapolated from a Gaussian smearing of 0.2 eV. Each energy had a search for lower electronic states. rev-vdW-DF2's also tested for a magnet, and the other methods have spin only where it found one. In a bond or a structure the slab's atoms are marked (s) and the layer's (l), and z is from the slab's highest atom under the layer alone. Atoms count as bonded within 1.22 times the sum of their covalent radii plus 0.1 Å, and hollows of different stacking aren't told apart. Wavenumbers are with the slab held still, so by the reduced mass the stretch of a bond to one of its atoms is too low, by up to about half where that atom is much the lighter. The layer is held still too, so the stretch of a heavy atom's bond to one of its light atoms can be several times too low. The layer's copies are spectators, and whatever the equation names is added to them. Every structure has that same count, which stay whole on the slab but are arranged anew, and its energy is taken against the layer alone, as its own search arranged it, which needn't be the lowest way. What is added can squeeze the spectators into the rest of a small cell, which can cost more than on a wide face at this coverage. Only a metal atom that is added, bare or in a complex, may bond to spectators, and not if one of its ligands is their like. Any other bond to one counts as another species, and so as another step. Whether such a layer would form, or last at a process's temperature, isn't tested here. Each reactant and product is at its lowest found, in a cell of its own with the whole layer. But Si2H6* was sought by landing the free molecule, so a lower form may lie behind a barrier. A path may pass through such a form, and the values still count from the given one.", "the_layer_alone_in_rev-vdW-DF2": {"copies_by_their_bonds": {"Br to 3 Mo": 4}}, "search": "The learned potential PET-MAD began 36 scans and 80 guesses with the bonds half made, and refined the lowest. Another search began from a low pose of Si2H6* that DFT had relaxed. DFT tried only the lowest few paths, and a lower one may exist. Moves between sites, of the spectators too, are taken to be faster than the step.", "known_errors": ["Against 15 barriers of small molecules on Ru, Rh, Ir and NiAl, derived from measurements (three are those of functionals that match molecular beams, one of them RPBE), the mean absolute error was 0.41 eV (46% of the mean size) in rev-vdW-DF2, 0.50 (55%) in r²SCAN+rVV10, 0.35 (39%) in optB88-vdW and 0.16 (18%) in RPBE. On average rev-vdW-DF2 put the 7 from the gas 0.56 eV (77%) too low, the 5 splittings on the surface 0.29 eV (31%) too low and the 3 recombinations 0.28 eV (22%) too high. In rev-vdW-DF2, 29 differences between them of over 0.2 eV (0.87 on average) were 58% off, and 86% had the right sign. So rev-vdW-DF2 missed our pass mark (0.2 eV and 25%, with differences under 50% off and 85% right in sign). RPBE met it. Trends between faces are barely tested. No measured case had a halogen, a precursor or a large ligand, or was on Mo or a silicide.", "That check is of clean faces. Among spectators only two values were checked, water's binding among O on Ru and CO's barrier to burning among O on Rh (with 0.44 of a layer, against the measured 0.5), and the mean absolute error was 0.18 eV (20% of the mean size) in rev-vdW-DF2, 0.33 (37%) in r²SCAN+rVV10, 0.18 (21%) in optB88-vdW and 0.27 (30%) in RPBE. These are too few for a pass.", "A lower arrangement may exist. A fragment that is no step's reactant has seldom had such a start.", "Of 161 random states and tops on covered faces, a search twice as long from another seed found one lower by over 0.1 eV for 29 (18%), by 1.12 eV at most, and only a higher one for 25. It found one for 1 of the 2 that had none.", "In 14 random cases with no spin in the narrower cells, VASP's r²SCAN+rVV10 gave the saddles' heights over their two ends within 0.008 eV of this program's on average (1.0% of their mean size), and 0.04 eV at worst."], "outcome": "On the lowest proposed path DFT couldn't converge this step's saddle, so the barrier is only an estimate, which may be too high or too low. The top is no stationary point: DFT relaxed it with its reacting coordinates held where PET-MAD's path was highest, and with springs on any other bond within the adsorbate that was about to part. ", "entrance": "PET-MAD pressed the molecule through the layer onto the slab and lifted it off in several ways, and DFT relaxed only the highest point of the lowest one or two, with the height of its centre held and springs that keep its bonds from stretching far, which can raise it. A point whose layer then moved by over 0.8 Å is passed over, so the easiest way in may be lower. It lay 3.3 Å from the slab, and at -0.26 eV against the free molecule in rev-vdW-DF2. So no clear barrier over the gas was seen, but the potential may hide one further in.", "in_rev-vdW-DF2": {"apart": {"Si2H6*": "Si to 3 Mo (×2); H to 1 Mo (×4)", "SiH3*": "Si to 4 Mo; H to 1 Mo (×2)"}, "at_the_top": {"bonds_to_the_slab_Å": {"Si1–Mo(s)": [2.45, 2.58, 2.62], "H3–Mo(s)": [1.88], "H4–Mo(s)": [1.86], "Si5–Mo(s)": [2.5, 2.51, 2.59], "H6–Mo(s)": [1.87], "H8–Mo(s)": [1.86]}, "own_bonds_Å": {"Si1–H2": 1.5, "Si1–H3": 1.67, "Si1–H4": 1.7, "Si5–H6": 1.69, "Si5–H7": 1.5, "Si5–H8": 1.71}, "bader_charge_e": -0.93, "bader_charges_e": {"Si1": 1.25, "H2": -0.62, "H3": -0.57, "H4": -0.53, "Si5": 1.25, "H6": -0.56, "H7": -0.62, "H8": -0.54}, "work_function_eV": {"the_layer_alone": 4.43, "with_it": 4.46}, "wavenumbers_cm-1": "140 141 195 207 321 327 355 413 432 444 462 509 609 621 1006 1055 1166 1247 1407 1420 1442 1457 2119 2130", "to_the_nearest_spectators_Å": ["Si5–Br(l) 3.39", "H6–Br(l) 3.65", "H8–Br(l) 3.99"]}}, "doubts": ["Some of these results are doubtful; see the notes after them."], "notes_on_the_results": {"doubts": ["On PET-MAD 44 of 56 starts of Si2H6* broke up, so it may split where it reaches the slab, as most of those starts put it in a ready hole in the layer. Its state is only the lowest that stayed whole.", "In rev-vdW-DF2 2 of 5 starts of SiH3* didn't stay as they were. The lowest of those became SiH2* + H*, 0.18 eV below the given state, which may be short-lived."]}, "run_times": ["a search for a fragment's layers with the learned potential PET-MAD (78 atoms): 1,186 s on 16 vCPUs (AMD EPYC).", "anneals by molecular dynamics, and relaxations with a learned potential, and not DFT (68 atoms): 87 s on one shared H100.", "relaxations with a learned potential, and not DFT (68 atoms): 1 s on one shared H100.", "rev-vdW-DF2 relaxation of a slab in our DFT code, 4 runs (68 atoms): 43 to 48 s each on 16 vCPUs (AMD EPYC).", "rev-vdW-DF2 single point on a slab in our DFT code, with a search for lower electronic states, 4 runs (68 to 76 atoms): 142 to 1,004 s each on 16 vCPUs (AMD EPYC, Intel Xeon).", "a search for a fragment's poses with the learned potential PET-MAD (72 atoms): 119 s on 16 vCPUs (AMD EPYC).", "a search for a fragment's poses among spectators with the learned potential PET-MAD (76 atoms): 695 s on 16 vCPUs (Intel Xeon).", "a search for a step's saddles with the learned potential PET-MAD, 2 runs (76 atoms): 1,185 to 2,804 s each on 16 vCPUs (AMD EPYC, Intel Xeon).", "rev-vdW-DF2 search for a saddle and its ends in our DFT code, with the learned potential PET-MAD choosing the steps, 2 runs (76 atoms): 769 to 14,084 s each on 16 vCPUs (AMD EPYC, Intel Xeon).", "r²SCAN+rVV10 single point on a slab in our DFT code, with a search for lower electronic states, 2 runs (68 to 76 atoms): 169 to 205 s each on 16 vCPUs (AMD EPYC, Intel Xeon).", "optB88-vdW single point on a slab in our DFT code, with a search for lower electronic states, 2 runs (68 to 76 atoms): 66 to 165 s each on 16 vCPUs (Intel Xeon).", "RPBE single point on a slab in our DFT code, with a search for lower electronic states, 2 runs (68 to 76 atoms): 46 to 82 s each on 16 vCPUs (AMD EPYC, Intel Xeon).", "rev-vdW-DF2 force constants of an adsorbate by finite differences in our DFT code, 2 runs (76 atoms): 665 to 709 s each on 16 vCPUs (Intel Xeon)."]}